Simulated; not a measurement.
{"property": "the formation energy and dipole of a step, from a vicinal face", "crystal": "TiN, in the rock salt structure", "terrace": "Ti-ended (111)", "step": "the B step (close-packed, with a triangular microfacet)", "vicinal_face": "(332)", "PBEsol_sizes_ang": {"terraces' width": 13.75, "step's period": 2.98, "step's height": 2.43}, "series": ["The B step (close-packed, with a triangular microfacet) on Ti-ended TiN(111), by the terraces' width", "The B step (close-packed, with a triangular microfacet) between metal-ended (111) terraces, on the (332) faces of rock salt crystals, by the crystal"], "method": "Plane-wave PAW DFT in VASP 6.6.1, in r²SCAN+rVV10, PBEsol, RPBE and LDA, with the datasets N and Ti_pv (made for PBE), a cutoff of 500 eV and 0.3 eV of first-order Methfessel–Paxton smearing, from which the energies are extrapolated to none. In rVV10, b is 11.95. PBEsol relaxed the atoms, keeping their symmetry, until no force passed 0.009 eV/Å, with rough real-space projectors and 20 k-points in the whole zone. Each method's energy is a single point on that structure, stretched to the method's own bulk lattice, on 96 k-points in PBEsol and as dense a mesh in the others. Each slab's energy includes a small correction for the truncation of its Ewald sum. The runs have no spin. There is no spin–orbit, zero-point or thermal term. No reconstruction was tried, though some real faces and edges have one.", "definitions": "A vicinal face is a regular staircase of terraces and steps, each one layer high. The step's energy is the face's energy less that of its terraces, for each period or length of step, so it includes the steps' interaction at this spacing. The terraces' part is read from a straight line through the energies of relaxed flat slabs of 3 to 11 layers, whose single points have 1369 k-points, at as many Ti atoms for the area projected on the terrace. That fit, and the mean that gives the terrace's work function, weight the thicker slabs more. The edge can end at different rows of atoms, and 2 such endings are given, from the lowest in PBEsol up. Each is the one that lacks fewest neighbours for its composition, of those in which each of the layer's planes ends in a whole row. Compositions that are off by 1.5 atoms or more in each period weren't tried, nor edges with a singly bonded atom. No edge with partly filled rows or swapped atoms was tried. An edge with more or less N has an energy that depends on the chemical potentials. It's given midway between the limits that the pure elements set at 0 K (with N as N₂ gas), and at each limit, though other compounds may narrow that range. This terrace's planes have each element in turn, and a layer is one of each. Its surface energy is given at the midway potentials too, where its other ending may be the lower. The dipole is the fall in the work function from the flat terrace's, times the face's area for each period of step and the vacuum's permittivity, and is positive with its positive end outward. Each slab was cut from the bulk crystal with a centre of inversion, so that its two faces are alike, and no atom is held. Lengths are in Å, and atoms are listed from the outermost in. Neighbours are those within 2.53 Å as cut. An atom's move and the mean change in its distances to them are from the slab as cut. Its d centre is the mean energy of its filled d states, relative to the Fermi level.", "known_errors": "This method missed our check against 13 measured step energies, some of which are free energies at high temperature. r²SCAN+rVV10's median error was 17% (PBEsol 11%, LDA 14%, RPBE 41%), within our mark of 20%, but only 61% of clearly different pairs came in the right order, where we asked for 80%. Its eight values on Cu, Ag, Pt and Pb were all within 20%, and two on TiN(100) within 31%. On Nb(110) it was five times the measured value, whose surface probably held oxygen. Its dipoles were 28% under the measured one on Cu(111), and 76% under on Pt(111). In PBEsol tests, steps' energies on Cu(111), Cu(100), Ru(0001), Mo(110) and Ir(111) stayed within ±1.5% in slabs 16 to 24 Å thick. Al's were up to 17% higher at 18 Å than at 24 Å with a denser k-mesh and wider smearing, and their dipoles were up to 3.5 times as large, or of the other sign. From 24 to 36 Å, four of Al's then stayed within ±3%, though their dipoles still moved by 10 to 28%. One on Ir(110) varied by ±9% from 18 to 30 Å, one on Pb(100) by ±10% from 18 to 24 Å, and one on Pb(111) by ±13% from 18 to 36 Å. On wide terraces of Cu and Ag, a k-mesh 1.7 times as dense each way moved them by 1 to 3%. Relaxing in each method moved those on Cu, Ru, Mo and TiN(100) by at most 0.5%. None of 13 steps found a lower structure when shaken in a cell twice as long.", "endings": [{"ending": "the first, in which the atom with fewest neighbours is Ti, with 3, and each period has 0.67 more N atoms than the crystal and its terraces would have", "step_energy_meV_per_period": {"r²SCAN+rVV10": -631, "PBEsol": -517, "RPBE": -532, "LDA": -553}, "step_energy_meV_per_ang": {"r²SCAN+rVV10": -210.8, "PBEsol": -173.6, "RPBE": -175.7, "LDA": -187.0}, "step_energy_at_the_Ti-rich_limit_meV_per_period": {"r²SCAN+rVV10": 733, "PBEsol": 779, "RPBE": 491, "LDA": 899}, "step_energy_at_the_N-rich_limit_meV_per_period": {"r²SCAN+rVV10": -1995, "PBEsol": -1813, "RPBE": -1555, "LDA": -2005}, "changes_in_PBEsol's_energy_per_period_in_numerical_checks": {"a slab about 13 Å thick in place of 18": "-9 meV (2%)", "a k-mesh about 1.25 times as coarse each way": "+0 meV (0%)", "the two flat slabs of the nearest thicknesses in place of the line through all": "+6 meV (1%)"}, "trial_with_spin": "In r²SCAN+rVV10, on the relaxation's k-mesh and begun with 1 μB on each transition-metal atom, the thinner slab kept up to 0.47 μB on an atom, and changed in energy by -165 meV for each period of step, with its terrace and all that lies beneath.", "vicinal_face's_surface_energy_J_per_m2": {"r²SCAN+rVV10": 4.012, "PBEsol": 3.622, "RPBE": 2.897, "LDA": 3.963}, "vicinal_face's_work_function_eV": {"r²SCAN+rVV10": 4.47, "PBEsol": 4.32, "RPBE": 4.14, "LDA": 4.48}, "step_dipole_debye_per_period": {"LDA": 0.384}, "change_in_PBEsol's_dipole_on_the_thinner_slab": "+0.000 debye (0%)", "in_PBEsol": {"missing_neighbours_per_period_beyond_the_terraces'": 0.0, "fall_in_the_step's_energy_by_relaxation_meV_per_period": 382, "slab": {"face": "(332)", "atoms": {"Ti": 41, "N": 37}, "thickness_in_the_terrace's_layers": 6.7, "cell_ang": [[2.978, 0.0, 0.0], [0.0, 13.966, 0.0], [0.0, 0.0, 30.0]], "upper_face's_atoms_that_lack_neighbours": ["Ti at 0.00 9.04 23.80; 3 neighbours; moved by +0.00 +0.15 -0.17; bonds -6.0%; d centre -2.78 eV", "Ti at 1.49 6.41 23.44; 3 neighbours; moved by +0.00 +0.06 -0.09; bonds -3.8%; d centre -2.47 eV", "N at 0.00 10.77 23.01; 4 neighbours; moved by +0.00 -0.02 -0.07; bonds -4.5%", "Ti at 0.00 3.84 23.01; 3 neighbours; moved by +0.00 +0.03 -0.07; bonds -3.5%; d centre -2.40 eV", "Ti at 1.49 1.25 22.54; 3 neighbours; moved by +0.00 -0.02 -0.09; bonds -4.0%; d centre -2.49 eV", "Ti at 0.00 12.55 22.13; 4 neighbours; moved by +0.00 -0.15 -0.05; bonds -2.4%; d centre -2.90 eV"]}}}, {"ending": "the second, in which the atom with fewest neighbours is Ti, with 2, and each period has 0.33 fewer N atoms than the crystal and its terraces would have", "step_energy_meV_per_period": {"r²SCAN+rVV10": 873, "PBEsol": 835, "RPBE": 649, "LDA": 942}, "step_energy_meV_per_ang": {"r²SCAN+rVV10": 291.7, "PBEsol": 280.3, "RPBE": 214.3, "LDA": 318.6}, "step_energy_at_the_Ti-rich_limit_meV_per_period": {"r²SCAN+rVV10": 192, "PBEsol": 187, "RPBE": 137, "LDA": 216}, "step_energy_at_the_N-rich_limit_meV_per_period": {"r²SCAN+rVV10": 1555, "PBEsol": 1482, "RPBE": 1160, "LDA": 1668}, "changes_in_PBEsol's_energy_per_period_in_numerical_checks": {"a slab about 13 Å thick in place of 18": "+10 meV (1%)", "a k-mesh about 1.25 times as coarse each way": "+0 meV (0%)", "the two flat slabs of the nearest thicknesses in place of the line through all": "+20 meV (2%)"}, "trial_with_spin": "In r²SCAN+rVV10, on the relaxation's k-mesh and begun with 1 μB on each transition-metal atom, the thinner slab kept up to 0.57 μB on an atom, and changed in energy by -238 meV for each period of step, with its terrace and all that lies beneath.", "vicinal_face's_surface_energy_J_per_m2": {"r²SCAN+rVV10": 4.585, "PBEsol": 4.143, "RPBE": 3.338, "LDA": 4.547}, "vicinal_face's_work_function_eV": {"r²SCAN+rVV10": 4.37, "PBEsol": 4.24, "RPBE": 4.06, "LDA": 4.38}, "step_dipole_debye_per_period": {"LDA": 0.493}, "change_in_PBEsol's_dipole_on_the_thinner_slab": "-0.002 debye (0%)", "in_PBEsol": {"missing_neighbours_per_period_beyond_the_terraces'": 2.0, "fall_in_the_step's_energy_by_relaxation_meV_per_period": 178, "slab": {"face": "(332)", "atoms": {"Ti": 42, "N": 36}, "thickness_in_the_terrace's_layers": 6.9, "cell_ang": [[2.978, 0.0, 0.0], [0.0, 13.966, 0.0], [0.0, 0.0, 30.4]], "upper_face's_atoms_that_lack_neighbours": ["Ti at 0.74 10.29 24.15; 2 neighbours; moved by +0.00 +0.13 -0.25; bonds -6.0%; d centre -1.99 eV", "Ti at 2.23 7.70 23.86; 3 neighbours; moved by +0.00 +0.08 -0.09; bonds -3.3%; d centre -2.39 eV", "Ti at 0.74 5.11 23.45; 3 neighbours; moved by +0.00 +0.03 -0.06; bonds -3.2%; d centre -2.37 eV", "Ti at 2.23 2.54 22.99; 3 neighbours; moved by +0.00 +0.00 -0.07; bonds -3.6%; d centre -2.42 eV", "Ti at 0.74 -0.05 22.55; 3 neighbours; moved by +0.00 -0.05 -0.06; bonds -3.1%; d centre -2.46 eV", "Ti at 2.23 11.38 21.99; 4 neighbours; moved by +0.00 -0.04 -0.16; bonds -2.3%; d centre -2.89 eV"]}}}], "terrace's_surface_energy_J_per_m2": {"r²SCAN+rVV10": 4.318, "PBEsol": 3.881, "RPBE": 3.144, "LDA": 4.244}, "terrace's_work_function_eV": {"r²SCAN+rVV10": 4.88, "PBEsol": 4.7, "RPBE": 4.51, "LDA": 4.83}, "crystal's_formation_energy_eV_per_formula_unit": {"r²SCAN+rVV10": -4.09, "PBEsol": -3.89, "RPBE": -3.07, "LDA": -4.36}, "bulk_lattices_ang": {"r²SCAN+rVV10": {"a": 4.235}, "PBEsol": {"a": 4.211}, "RPBE": {"a": 4.28}, "LDA": {"a": 4.181}}, "doubts": ["Some of these results are doubtful; see the notes after them."], "notes_on_the_results": {"doubts": ["Of the first ending: In r²SCAN+rVV10, spin lowers the thinner slab by 165 meV for each period of step, so that method's values, which are without spin, aren't of its lowest state. The other methods weren't tried with spin.", "Of the second ending: In r²SCAN+rVV10, spin lowers the thinner slab by 238 meV for each period of step, so that method's values, which are without spin, aren't of its lowest state. The other methods weren't tried with spin.", "The energy is negative in r²SCAN+rVV10, PBEsol, RPBE and LDA, by which the unreconstructed terrace may be unstable against forming steps."]}, "run_times": ["r²SCAN+rVV10 fit of a bulk lattice, in VASP, 2 runs (2 atoms): 189 to 1,588 s each on 16 vCPUs (AMD EPYC).", "PBEsol fit of a bulk lattice, in VASP, 2 runs (2 atoms): 48 to 453 s each on 16 vCPUs (AMD EPYC).", "RPBE fit of a bulk lattice, in VASP, 2 runs (2 atoms): 60 to 341 s each on 16 vCPUs (AMD EPYC).", "LDA fit of a bulk lattice, in VASP, 2 runs (2 atoms): 68 to 409 s each on 16 vCPUs (AMD EPYC).", "PBEsol relaxation of a slab, in VASP, 4 runs (58 to 78 atoms): 1,095 to 5,605 s each on 32 vCPUs (AMD EPYC, Intel Xeon).", "r²SCAN+rVV10 single point of a slab, in VASP, 6 runs (58 to 78 atoms): 674 to 10,220 s each on 32 vCPUs (AMD EPYC, Intel Xeon).", "PBEsol relaxation of a slab, in VASP, 9 runs (7 to 23 atoms): 96 to 1,592 s each on 16 vCPUs (AMD EPYC).", "r²SCAN+rVV10 single point of a slab, in VASP, 10 runs (7 to 23 atoms): 206 to 3,051 s each on 16 vCPUs (AMD EPYC, Intel Xeon).", "r²SCAN+rVV10 fit of a bond length, in VASP (2 atoms): 509 s on 16 vCPUs (AMD EPYC).", "PBEsol single point of a slab, in VASP, 6 runs (58 to 78 atoms): 2,300 to 5,726 s each on 32 vCPUs (AMD EPYC).", "PBEsol single point of a slab, in VASP, 11 runs (7 to 23 atoms): 97 to 1,315 s each on 16 vCPUs (AMD EPYC, Intel Xeon).", "PBEsol fit of a bond length, in VASP (2 atoms): 61 s on 16 vCPUs (AMD EPYC).", "RPBE single point of a slab, in VASP, 2 runs (78 atoms): 4,927 to 6,704 s each on 32 vCPUs (AMD EPYC).", "RPBE single point of a slab, in VASP, 11 runs (7 to 23 atoms): 135 to 1,173 s each on 16 vCPUs (AMD EPYC).", "RPBE fit of a bond length, in VASP (2 atoms): 78 s on 16 vCPUs (AMD EPYC).", "LDA single point of a slab, in VASP, 2 runs (78 atoms): 5,707 to 6,812 s each on 32 vCPUs (AMD EPYC, Intel Xeon).", "LDA single point of a slab, in VASP, 12 runs (7 to 23 atoms): 108 to 1,731 s each on 16 vCPUs (AMD EPYC, Intel Xeon).", "LDA fit of a bond length, in VASP (2 atoms): 56 s on 16 vCPUs (AMD EPYC)."]}